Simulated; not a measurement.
{"formula": "SrIr3Sn2", "space_group": "P6/mmm", "property": "optical response and colour of a metal", "method": {"name": "r²SCAN", "program": "dft", "known_error": "In our tests on 21 metals, its reflectance near 633 nm missed the measured one by 4 percentage points in the median, but by 19 to 28 in copper, TiN and AuAl₂, and in an earlier test by 38 in VN."}, "notes": ["The spectrum is that of independent particles, without local fields or spin–orbit coupling. The free electrons' damping isn't calculated, but taken as 0.1 eV. The transitions between bands are smeared by 0.1 eV, and their lifetimes, which would smooth peaks and dips, are left out.", "A reflectance is a flat surface's at normal incidence, and the colour is that of its mirror reflection in daylight. They and ε are means over polarisations. The film is free-standing and has that mean ε, and the sunlight is AM1.5G. The sphere is far smaller than the wavelength, and a value for a range is a mean over photon energy. The dip is the lowest clear local minimum from 390 to 750 nm, and its place is only rough.", "The lowest plasmon is taken as the first energy at which ε₁ rises through zero with an ε₂ under 2, or under 5 if that zero is sharp. The strongest peak of energy loss can lie far higher."], "values": {"unscreened_plasma_energy_of_free_electrons_eV": 5.01, "least_unscreened_plasma_energy_over_polarisations_eV": 2.7, "polarisation_of_plasmon_and_onset": "along c", "lowest_plasmon_eV": 4.46, "interband_onset_eV": null, "width_of_clear_window_above_plasmon_eV": 0.0, "reflectance_percent": {"450 nm": 45, "550 nm": 62, "633 nm": 61, "650 nm": 59}, "permittivity_at_633_nm": {"ε1": -3.3, "ε2": 17}, "dip_in_reflectance": {"wavelength_nm": 680, "reflectance_percent": 57}, "interband_ε2": {"0.5 eV": 54, "0.75 eV": 44, "1 eV": 32, "1.25 eV": 22, "1.5 eV": 15, "2 eV": 17, "3 eV": 8.2, "5 eV": 5.8}, "plasmonic_quality_−ε1/ε2_at_633_nm": 0.2, "colour_CIELAB": {"L*": 82, "a*": -1, "b*": 14, "C*": 14}, "sunlight_absorbed_by_an_opaque_piece_percent": 38, "daylight_through_a_10_nm_film_percent": 35, "width_of_hyperbolic_range_eV": 0.0, "absorption_of_a_small_sphere_in_water_um2_per_um3": {"400 to 700 nm": 23, "700 to 1350 nm": 4.9}, "mean_interband_ε2_from_800_to_2500_nm": 30}, "structure": {"cell": {"a": 5.868, "c": 4.092}, "sites": [["Sr", "1a", 0, 0, 0], ["Ir", "3g", 0.5, 0, 0.5], ["Sn", "2c", "1/3", "2/3", 0]], "relaxed_in": "r²SCAN", "starting_structure": "a calculated one from the Alexandria database"}, "ground_state": {"method": "r²SCAN", "program": "dft", "energy_above_hull_meV_per_atom": 89, "magnetic_order": "none"}, "notes_on_the_results": {"notes": ["The free electrons' plasma energy is 5.01 eV (2.7 across c and 7.8 along c). The plasmon is given for light polarised along c, where the crystal conducts best. With the transitions between bands, the lowest plasmon lies at 4.46 eV, where that polarisation's ε₁ rises through zero and ε₂, with the free electrons' part, is 3.8. With such a loss a zero counts only if its width is under a fifth of its energy, and this one's width is 0.79 eV. By axis, the lowest plasmons are: none under 8 eV (a zero at 0.48 eV is too damped) across c and 4.46 eV along c.", "Up to 8 eV, the mean ε₂ of the transitions between bands has a local peak of 7.7 at 5.5 eV. For light polarised along c, the ε₂ of the transitions between bands is already over 1 at 0.3 eV, the lowest energy that is looked at, so no onset is given. It is over 1 at the plasmon, so no clear window, in which it would stay under 1, opens there.", "At 633 nm, by axis, ε is 3.5 + 21i across c and −17 + 9.2i along c. Depending on the polarisation, it reflects 52% across c and 81% along c, a contrast of 29 points.", "Between 0.5 and 5 eV, a small sphere of it in water absorbs with its most prominent peak at 4.30 eV, where its cross-section for each volume is 53 μm² per μm³ and ε is −1.3 + 4.4i for the polarisation that absorbs most. The sphere's plasmon needs ε₁ near −3.5 and a small ε₂.", "From 3.36 eV to 4.45 eV, ε₁ is negative for one polarisation and positive for another, and that is the widest of several such stretches. But to count as hyperbolic it has to be larger in size than ε₂ in both, and no such range is 0.05 eV wide. Within that stretch it comes nearest at 3.92 eV, where ε is 3.0 + 6.2i across c and −2.5 + 6.1i along c."]}, "run_times": {"this_property": ["r²SCAN single point with independent-particle optics (6 atoms, 704 k-points, 102 bands, k·p interpolation between the k-points): 62 s on 4 vCPUs (Intel Xeon)."]}}